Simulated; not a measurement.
{"formula": "Hf8Co3Pd", "space_group": "C222", "property": "magnetic ground state among collinear orders", "method": {"name": "r²SCAN", "program": "dft", "known_error": "On metals of V to Ni other than oxides and halides in our tests, it told rightly whether a magnet has a net moment or is an antiferromagnet in 82 of 96, made strong magnets' net moments 14% too large on average, and gave moments to 13 of 22 that have no magnetic order. Its competing phases and elements may have used any of our builds. Put on one zero, their energies agreed within 0.13 meV per atom in nine of ten, but about one magnetic run in fifty ended in another state."}, "notes": ["The moments are spins alone, and a site's is that within a sphere whose radius is about 0.4 of its atom's shortest bond.", "A label such as Hf1 counts that element's sites, in the structure's order.", "The values with spin–orbit coupling rest on a further run, with no atom moved and the spins started along c. All the others leave it out.", "Moments that are too large can reverse the polarisation's sign, as they do in iron.", "r²SCAN puts the magnetic metals Cr, Fe and Co too low in energy beside many of their compounds, so one that has been made can seem unstable, most of all where that element is among its competing phases.", "In our tests r²SCAN made most magnetic metals' net moments too large, a few by over half. A weak moment can be several times too large, and even a large one may not be real."], "caution": "Some of these results are doubtful; see the notes after them.", "values": {"magnetic_order": "ferrimagnetic", "kind_of_order_is_decided_in_this_method": true, "net_moment_μB_per_formula_unit": 0.82, "magnetisation_T": 0.043, "site_moments_μB": {"Hf1": -0.08, "Hf3": 0.04, "Co1": -0.79, "Co2": 0.66, "Co3": 1.03}, "spin_polarisation_at_fermi_level_percent": -7, "with_spin_orbit": {"sizes_of_spin_moments_μB": {"Co": {"from": 0.64, "to": 1.01}}, "net_spin_moment_μB_per_formula_unit": 0.77}, "without_it_on_the_same_k_points": {"sizes_of_spin_moments_μB": {"Co": {"from": 0.65, "to": 1.03}}, "net_spin_moment_μB_per_formula_unit": 0.77}, "list_of_orders": [{"order": "the ground state's order (spins opposed in all of the Co1–Co2 pairs at 2.76 Å, none of the Co2–Co3 pairs at 4.47 Å, all of the Co1–Co2 pairs at 4.48 Å and all of the Co1–Co3 pairs at 5.26 Å)", "energy_meV_per_magnetic_atom": 0}, {"order": "spins opposed in all of the Co1–Co2 pairs at 2.76 Å, all of the Co2–Co3 pairs at 4.47 Å, none of the Co1–Co2 pairs at 4.48 Å and none of the Co1–Co3 pairs at 5.26 Å", "energy_meV_per_magnetic_atom": 5.6}, {"order": "spins opposed in all of the Co1–Co2 pairs at 2.76 Å, half of the Co2–Co3 pairs at 4.47 Å, all of the Co1–Co2 pairs at 4.48 Å and half of the Co1–Co3 pairs at 5.26 Å", "energy_meV_per_magnetic_atom": 16.0}]}, "structure": {"cell": {"a": 5.524, "b": 8.954, "c": 8.945}, "sites": [["Hf", "4k", 0.25, 0.25, 0.5816], ["Hf", "4k", 0.25, 0.25, 0.9253], ["Hf", "8l", 0.2451, 0.4225, 0.2406], ["Co", "2a", 0, 0, 0], ["Co", "2b", 0, 0.5, 0], ["Co", "2c", 0.5, 0, 0.5], ["Pd", "2d", 0, 0, 0.5]], "relaxed_in": "r²SCAN", "starting_structure": "a calculated one, made by putting other elements into a structure from the Materials Project or the Crystallography Open Database and relaxing it with the learned potential PET-OMat"}, "ground_state": {"method": "r²SCAN", "program": "dft", "energy_above_hull_meV_per_atom": 81}, "notes_on_the_results": {"notes": ["By their coarse meshes of k-points, the list's energies can be several meV off.", "The polarisation is averaged over about 0.1 eV, and is negative since it favours the minority spin.", "Spins are opposed in all of the Co1–Co2 pairs at 2.76 Å.", "This is the lowest state found from 16 collinear starts. The list's distances and energies, per Co, are from rougher runs with fewer k-points, on the structure relaxed from parallel spins. Some spins of a parallel start turned over by themselves, so there is no relaxed parallel state to compare with. The list leaves out further states, from +23 up."]}}